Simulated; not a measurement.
{"formula": "Ag2ZnAl", "space_group": "P4/mmm", "property": "optical response and colour of a metal", "method": {"name": "r²SCAN", "program": "dft", "known_error": "In our tests on 21 metals, its reflectance near 633 nm missed the measured one by 4 percentage points in the median, but by 19 to 28 in copper, TiN and AuAl₂, and in an earlier test by 38 in VN."}, "notes": ["The spectrum is that of independent particles, without local fields or spin–orbit coupling. The free electrons' damping isn't calculated, but taken as 0.1 eV. The transitions between bands are smeared by 0.1 eV, and their lifetimes, which would smooth peaks and dips, are left out.", "A reflectance is a flat surface's at normal incidence, and the colour is that of its mirror reflection in daylight. They and ε are means over polarisations. The film is free-standing and has that mean ε, and the sunlight is AM1.5G. The sphere is far smaller than the wavelength, and a value for a range is a mean over photon energy.", "r²SCAN puts the filled d bands of Ag too high, so any transitions from them begin too low, in a true metal by some tenths of an eV.", "The lowest plasmon is taken as the first energy at which ε₁ rises through zero with an ε₂ under 2, or under 5 if that zero is sharp. The strongest peak of energy loss can lie far higher. Over 8 eV ε₁ often grazes zero, so the plasmon can be many eV wide, and another zero could have counted. Its energy hasn't been tested against measurement."], "caution": "The crystal's structure or ground state is in some doubt; see the notes after the results.", "structure": {"cell": {"a": 4.483, "c": 3.133}, "sites": [["Ag", "2e", 0, 0.5, 0.5], ["Zn", "1a", 0, 0, 0], ["Al", "1c", 0.5, 0.5, 0]], "relaxed_in": "r²SCAN", "starting_structure": "a calculated one from the Alexandria database"}, "values": {"unscreened_plasma_energy_of_free_electrons_eV": 7.98, "polarisation_of_plasmon_and_onset": "none, as they are those of the mean ε", "lowest_plasmon_eV": 11.96, "interband_onset_eV": null, "reflectance_percent": {"450 nm": 67, "550 nm": 66, "633 nm": 65, "650 nm": 65}, "permittivity_at_633_nm": {"ε1": -9.3, "ε2": 26}, "interband_ε2": {"0.5 eV": 14, "0.75 eV": 20, "1 eV": 5.5, "1.25 eV": 8.8, "1.5 eV": 23, "2 eV": 25, "3 eV": 13, "5 eV": 2.2}, "plasmonic_quality_−ε1/ε2_at_633_nm": 0.35, "colour_CIELAB": {"L*": 85, "a*": 0, "b*": -1, "C*": 1}, "sunlight_absorbed_by_an_opaque_piece_percent": 28, "daylight_through_a_10_nm_film_percent": 17, "width_of_hyperbolic_range_eV": 0.0, "absorption_of_a_small_sphere_in_water_um2_per_um3": {"400 to 700 nm": 12, "700 to 1350 nm": 4.9}, "mean_interband_ε2_from_800_to_2500_nm": 14}, "ground_state": {"method": "r²SCAN", "program": "dft", "energy_above_hull_meV_per_atom": 28, "magnetic_order": "none"}, "notes_on_the_results": {"notes": ["With the transitions between bands, the lowest plasmon lies at 11.96 eV, where the mean ε₁ rises through zero and ε₂, with the free electrons' part, is 1.5.", "Up to 8 eV, the mean ε₂ of the transitions between bands has local peaks of 24 at 0.7 eV and 27 at 1.8 eV. It is already over 1 at 0.3 eV, the lowest energy that is looked at, so no onset is given. A clear window, in which it stays under 1 just above the plasmon, is looked for only where the plasmon lies under 5 eV.", "Between 0.5 and 5 eV, a small sphere of it in water absorbs with its most prominent peak at 1.34 eV, where its cross-section for each volume is 8.1 μm² per μm³ and ε is −9.5 + 13i for the polarisation that absorbs most. By 5 eV that cross-section has risen further, to 230. The sphere's plasmon needs ε₁ near −3.5 and a small ε₂.", "From 7.67 eV to 7.93 eV, ε₁ is negative for one polarisation and positive for another. But to count as hyperbolic it has to be larger in size than ε₂ in both, and no such range is 0.05 eV wide. Within that stretch it comes nearest at 7.80 eV, where ε is −0.20 + 2.7i across c and 0.03 + 2.7i along c.", "The remaining notes are on the crystal's structure and ground state.", "The crystal's relaxation moved far from the starting structure.", "The crystal's relaxation began in space group Cmmm with 4 atoms in the primitive cell, and ended within 0.03 Å of the higher symmetry of space group P4/mmm."]}, "run_times": {"this_property": ["r²SCAN single point with independent-particle optics (4 atoms, 900 k-points, 225-point k-mesh for the optics, 47 bands, k·p interpolation between the k-points): 33 s on 4 vCPUs (Intel Xeon)."]}}